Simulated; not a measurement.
{"formula": "KLiSiAs2", "space_group": "C2/m", "property": "band gap", "method": {"name": "HSE06, without phonons or spin–orbit coupling, but for the values that name the coupling", "program": "dft", "known_error": "In our tests on 27 semiconductors to which it gave under 1 eV, HSE06 missed the measured gap by 0.2 eV on average."}, "notes": ["Coordinates of k are in the reciprocal axes of the conventional cell."], "values": {"band_gap_eV": 0.56, "gap_type": "indirect", "valence_top_at": "zone-boundary point k = (1, 0, −0.5)", "conduction_bottom_at": "Γ", "least_direct_gap_eV": 0.74, "least_direct_gap_at": "zone-boundary point k = (1, 0, 0)", "band_gap_with_spin_orbit_eV": 0.56}, "structure": {"cell": {"a": 13.352, "b": 3.912, "c": 10.343, "beta": 120.34}, "sites": [["K", "4i", 0.1776, 0, 0.137], ["Li", "4i", 0.3469, 0, 0.575], ["Si", "4i", 0.0259, 0, 0.6659], ["As", "4i", 0.1509, 0, 0.5688], ["As", "4i", 0.4556, 0, 0.1816]], "relaxed_in": "r²SCAN", "starting_structure": "a calculated one from the Alexandria database"}, "ground_state": {"method": "r²SCAN", "program": "dft", "energy_above_hull_meV_per_atom": 24, "band_gap_eV": 0.23, "magnetic_order": "none"}, "notes_on_the_results": {"notes": ["Spin–orbit coupling doesn't change the gap in r²SCAN on this structure, and so is taken not to change HSE06's."]}, "run_times": {"this_property": ["HSE06 single point with band energies, 5 runs (10 atoms, 81 k-points): from 9 s (bands at 4 k-points) to 39 s (bands at 10 k-points) on 16 vCPUs, summing to 2.1 min.", "r²SCAN+SOC single point with band energies (10 atoms, 81 k-points, with a search for the band edges over many further k-points): 23 s on 16 vCPUs (Intel Xeon).", "Together these used 40 vCPU-minutes.", "Of these, the runs added for a study of the band edges with spin–orbit coupling (methods run: r²SCAN+SOC) used 6.1 vCPU-minutes.", "A calculation may also rest on runs that weren't added for it."]}}